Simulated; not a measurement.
{"formula": "Ca2CuIn8", "space_group": "P4/mmm", "property": "electric field gradients and quadrupole couplings", "method": {"name": "r²SCAN", "program": "dft", "known_error": "In our tests on 74 crystals, 83 quadrupole couplings of various elements lay typically 10% from the measured ones, and within 25% four times in five, though small ones can be far off."}, "notes": ["The gradients are for atoms at rest. Vzz is the tensor's principal value of largest size. A coupling is the size of eQVzz/h, for the isotope's tabulated quadrupole moment Q (Stone, IAEA, INDC(NDS)-0833, 2021). A site's number counts its element's sites in the structure's order.", "Spin–orbit coupling is left out, which can move the gradients at and beside In. In our tests it moved some heavy elements' by next to nothing, and Bi's in Bi₂Se₃ by over half."], "caution": "Some of these results are doubtful; see the notes after them.", "values": {"sites": {"Ca": {"Vzz_1e21_V_per_m2": 0.26, "asymmetry": 0.0, "isotope": "43Ca", "quadrupole_coupling_size_MHz": 0.253, "highest_NQR_line_MHz": 0.054}, "Cu": {"Vzz_1e21_V_per_m2": -0.28, "asymmetry": 0.0, "Vzz_axis": "along c", "isotope": "63Cu", "quadrupole_coupling_size_MHz": 1.46, "highest_NQR_line_MHz": 0.732}, "In1": {"Vzz_1e21_V_per_m2": 7.52, "asymmetry": 0.48, "isotope": "115In", "quadrupole_coupling_size_MHz": 140, "highest_NQR_line_MHz": 23.0}, "In2": {"Vzz_1e21_V_per_m2": 7.34, "asymmetry": 0.0, "isotope": "115In", "quadrupole_coupling_size_MHz": 137, "highest_NQR_line_MHz": 22.8}, "In3": {"Vzz_1e21_V_per_m2": 10.9, "asymmetry": 0.06, "isotope": "115In", "quadrupole_coupling_size_MHz": 204, "highest_NQR_line_MHz": 34.0}}}, "structure": {"cell": {"a": 4.697, "c": 12.119}, "sites": [["Ca", "2g", 0, 0, 0.309], ["Cu", "1a", 0, 0, 0], ["In", "2e", 0, 0.5, 0.5], ["In", "2h", 0.5, 0.5, 0.3031], ["In", "4i", 0, 0.5, 0.1233]], "relaxed_in": "r²SCAN", "starting_structure": "a calculated one from the Alexandria database"}, "ground_state": {"method": "r²SCAN", "program": "dft", "energy_above_hull_meV_per_atom": 30, "magnetic_order": "none"}, "notes_on_the_results": {"notes": ["At Cu, a coarser mesh of k-points changes the gradient by 8%.", "By Löwdin's projections, Cu's d orbitals hold 9.73 electrons, and dxy + dx²−y² − (dxz + dyz)/2 − dz² is −0.01, with z along the axis of Vzz. These counts move charge from anions to cations, so they compare only between sites with like neighbours, and to about 0.03 electron. A positive imbalance makes Vzz more positive, but uneven p orbitals, which aren't counted, often outweigh it.", "At Ca, In1, In2 and In3, a coarser mesh of k-points may change the gradient by up to a quarter, or by 0.04 × 10²¹ V/m² where it is small."]}, "run_times": {"this_property": ["r²SCAN single point with electric field gradients (11 atoms, 726 k-points): 13 s on 16 vCPUs (AMD EPYC).", "r²SCAN single point with electric field gradients (11 atoms, 324 k-points): 21 s on 4 vCPUs (AMD EPYC).", "r²SCAN single point (11 atoms, 324 k-points): 31 s on 4 vCPUs (AMD EPYC).", "Together these used 6.9 vCPU-minutes."]}}